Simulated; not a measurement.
{"formula": "Ca4Ga2N", "space_group": "I4_1/amd", "property": "relaxed structure and formation energy", "method": {"name": "r²SCAN", "program": "dft", "known_error": "On alloys and other crystals with few anions or none in our tests, it missed measured formation enthalpies by 0.05 eV per atom and volumes by 1.5% on average. Its competing phases and elements may have used any of our builds. Put on one zero, their energies agreed within 0.13 meV per atom in nine of ten, but about one magnetic run in fifty ended in another state."}, "notes": ["A learned potential took the relaxation's first steps, and DFT finished it. No distortion of lower symmetry was looked for, except any that an order of spins or orbitals brings, so the crystal may be unstable against one.", "The hull is built from a list of measured and predicted phases of these elements, in the same method. Most of those were relaxed by a learned potential and then loosely by DFT, which in a few left the potential's cell as it was.", "The states at the Fermi level are averaged over about 0.1 eV.", "A label such as Ca1 counts that element's sites, in the structure's order.", "The formation energy is relative to fcc Ca, α-Ga and N₂ molecules.", "Our list of phases has no other structure of this formula, so none was compared."], "values": {"formation_energy_eV_per_atom": -0.694, "energy_above_hull_meV_per_atom": 5, "cohesive_energy_eV_per_atom": 3.38, "band_gap_eV": 0.0, "states_at_fermi_level_per_eV_per_atom": 0.29, "unenhanced_sommerfeld_coefficient_mJ_per_K2_per_mol_of_atoms": 0.68, "density_g_per_cm3": 3.24, "volume_Å3_per_atom": 22.97, "magnetic_order": "none", "dimensions_of_bonding": 3, "is_polar": false, "nearest_neighbours_Å": {"Ca–N": 2.35, "Ga–Ga": 2.99}, "neighbours": {"Ca1": "2 N at 2.39 Å (179° apart), 8 Ca (2 at 3.33, 2 at 3.36 and 4 at 3.38 Å) and 4 Ga (2 at 3.53 and 2 at 3.56 Å)", "Ca2": "1 N at 2.35 Å, 6 Ga (2 at 3.16 and 4 at 3.39 Å) and 6 Ca (2 at 3.33, 2 at 3.35 and 2 at 3.36 Å)", "Ga": "2 Ga at 2.99 Å and 10 Ca at 3.16 to 3.56 Å [cuboctahedron]", "N": "6 Ca (2 at 2.35 and 4 at 2.39 Å) [NCa₆ octahedron]"}, "lowest_mixture_of_other_formulas": [{"formula": "Ca6Ga5N", "space_group": "R-3c", "share_of_atoms": 0.607, "formation_energy_eV_per_atom": -0.672, "structure_is_by_analogy": true}, {"formula": "Ca2N", "space_group": "R-3m", "share_of_atoms": 0.277, "formation_energy_eV_per_atom": -0.897, "structure_is_from": "the Materials Project"}, {"formula": "Ca28Ga11", "space_group": "Imm2", "share_of_atoms": 0.116, "formation_energy_eV_per_atom": -0.362, "structure_is_from": "the Materials Project"}], "energy_above_that_mixture_meV_per_atom": 5}, "structure": {"origin_choice": 2, "cell": {"a": 4.779, "c": 28.157}, "sites": [["Ca", "8e", 0, 0.25, 0.1243], ["Ca", "8e", 0, 0.25, 0.7917], ["Ga", "8e", 0, 0.25, 0.2819], ["N", "4a", 0, 0.75, 0.125]], "relaxed_in": "r²SCAN", "before_relaxation": {"source": "a calculated one, made by putting other elements into a structure from the Materials Project or the Crystallography Open Database and relaxing it with the learned potential PET-OMat", "space_group": "I4_1/amd", "origin_choice": 2, "cell": {"a": 4.83, "c": 28.122}, "sites": [["Ca", "8e", 0, 0.25, 0.1245], ["Ca", "8e", 0, 0.25, 0.7911], ["Ga", "8e", 0, 0.25, 0.2827], ["N", "4a", 0, 0.75, 0.125]]}}, "notes_on_the_results": {"notes": ["The relaxed crystal is itself among the listed phases, one built by analogy with a form of Ca₄In₂N.", "No moments survive from a start with parallel spins.", "Its electrons could fill whole bands, but these overlap the next by at least 1.68 eV."]}, "run_times": {"relaxation_and_ground_state": ["The learned potential PET-MAD, first guess at the structure, which DFT may not use (14 atoms): 12 s on 4 vCPUs (AMD EPYC).", "r²SCAN single point, 4 runs (14 atoms): from 8 s (49 k-points, spin-polarised) to 25 s (288 k-points) on 4 vCPUs, summing to 62 s.", "r²SCAN relaxation (14 atoms, 128 k-points, 5 steps): 14 s on 4 vCPUs (AMD EPYC 9R45).", "r²SCAN single point with band energies (14 atoms, 128 k-points, bands at 91 k-points): 19 s on 16 vCPUs (Intel Xeon).", "Together these used 11 vCPU-minutes."]}}